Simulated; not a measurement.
{"title": "Selective deposition: binding and first reactions of TiI₄ [titanium tetraiodide] on methylated amorphous SiO₂ (a model of SiOCH), with 2.8 Si–CH₃ and 1.4 OH per nm²", "notation": "A star marks what is bound to the surface.", "series": [{"series": "Selective deposition: TiI₄ [titanium tetraiodide] on each surface", "what_changes": "the surface"}, {"series": "Selective deposition: each precursor on methylated amorphous SiO₂ (a model of SiOCH), with 2.8 Si–CH₃ and 1.4 OH per nm²", "what_changes": "the precursor"}], "method": {"slab": "The slab was cut from a glass that the learned potential PET-MAD-S 1.6 quenched from the melt, and that r²SCAN+rVV10 relaxed to zero stress. Its lower part is held, and the cut bonds there are capped with H or OH. That potential chose which silanols to condense, and CH₃ then took the place of four of the six OH that were left. One OH lies in the open, and the other is sheltered, on a Si that also bears a CH₃. r²SCAN+rVV10 relaxed that, and found none of a learned potential's annealed forms lower. For this record DFT relaxed all but the 34 held atoms of the slab's 109 (Si₂₉C₄H₂₀O₅₆), in a periodic cell of 12.05 by 12.04 Å at 91° (1.45 nm²) that is 30 Å high.", "dft": "Plane-wave PAW DFT, with a cutoff of 540 eV (around which the plane waves fade out), the Γ point alone, Gaussian smearing of 0.01 eV and a dipole correction. Each gas is one molecule in a box, at the same cutoff. Structures were converged on r²SCAN+rVV10's own forces, to 0.03 eV/Å unless a doubt says otherwise, by our optimiser, in which a learned potential only chooses the next point. Each energy is then a single point with a search for lower electronic states, magnetic ones included. The values in HSE06-D3(BJ), optB88-vdW, rev-vdW-DF2 and ωB97M-V are such single points on r²SCAN+rVV10's structures, and not those methods' own minima or saddles.", "search_for_poses": "Poses of the whole molecule were proposed by the learned potential PET-MAD-S 1.6.0 and another learned potential, from 208 starts and by brief heating. DFT relaxed 6 of the lowest. The bound state is the lowest that stayed whole, of those and of the reactions' own starts, and a lower one may exist.", "search_for_reactions": "The sorts of reaction were chosen by rule, from the molecule's groups and the face's sites. Each was searched with the potential PET-MAD (PET-MAD-S 1.6, learned from r²SCAN without spin), with D3(BJ) added, from many docked starts at a few sites of each kind and from the lowest poses, by climbing from half-made bonds and by driving them. A second search with a learned potential proposed further paths. DFT followed the likeliest paths of the likeliest sorts, going by their tops and by how firmly their products are held. A product is its own path's, and a lower one may lie at another site. A saddle has a negative curvature in DFT, and was followed down on both sides. No barrier was searched for between the gas, the bound state and a path's own start. A lower path, or another reaction altogether, may exist.", "warnings": "The optimiser's points go through the program's interface for dynamics, which can warn of a trajectory's energy whenever the search jumps to an unrelated structure. A real change of electronic state at a given structure shows against its single point, and is then listed as a doubt.", "states": "All of these are r²SCAN+rVV10's, unless a key names another method. An atom's number is its place in the cell, and a bonded neighbour is any atom within about 1.3 times the sum of the covalent radii, which at a saddle can be a mere contact. Energies count from the surface before the step, with any arriving gas far away. An imaginary wavenumber is from DFT's curvature along a direction that the optimiser's model gave, so its size is a lower limit. A slab's gap and edges are those of the whole thin slab at its k-points, surface states and underside included, so they aren't the material's own. Where a molecule has no bound empty level, its LUMO is a state of its box. The dipole is the whole cell's, and is positive where its positive end is on top. Lists of vibrations hold the other atoms still, and so can give a smaller imaginary one. Positions are those of the molecule and the atoms that hold it, with the vacuum along +z."}, "known_errors": ["This method's transition states missed our check against measurements: r²SCAN+rVV10 put 18 of 19, mostly of small molecules on silicon and metals, lower against the gas than experiments do, and was off by 0.38 eV on average (76% of their mean size, or 3.7 decades in a rate at 250 °C), and rev-vdW-DF2 by 0.30 eV (59%). A second check judged r²SCAN+rVV10's mean errors by pass marks that we fixed beforehand. Its measurements are mostly of small molecules, and its desorptions mostly of weakly bound ones, near 200 K. The 55 free-energy barriers to desorption from metals were 22% off, mostly too high, which passes, but is no better than guessing one value for all (rev-vdW-DF2 was 30% off, mostly too low, and misses). Without Au and Ag r²SCAN+rVV10's error is 32%, which would miss. The 31 on bare oxides and graphite were 18% off, which passes (rev-vdW-DF2 was 29% off, and misses). The 20 prefactors of desorption were 1.5 decades off, mostly too high, which only just passes, but is no better than guessing one value for all. The 16 free-energy barriers to a first reaction on metals were 26% off, mostly too low, which misses (rev-vdW-DF2 was 26% off, mostly too low, and misses). The 14 free-energy barriers to a layer's decomposition on metals were 51% off, mostly too high, which misses, and is no better than guessing one value for all (rev-vdW-DF2 was 50% off, and misses). The worst was four times too high, in a perfect layer that left its fragments no free site, and 3 more layers gave no value. The 10 chances that a precursor reacts at a collision were 4.2 decades off, too high in 8, which misses, and is no better than guessing one value for all (rev-vdW-DF2 was 4.0 decades off, too high in 8, and misses). About half of those references are our estimates from the dose that saturates a face, whereas the calculation is for its best site. The 12 chances that H₂ or CH₄ reacts at a collision with a metal were 1.6 decades off, too high in 12, which passes (rev-vdW-DF2 was 1.0 decades off, too high in 10, and passes). The 43 full layers' densities were 27% off, which misses. On metals the outcome was right for 42 of 43 molecules that react on heating, and 18 of 27 that leave whole, which misses. Another 5 of its slowest cases hadn't ended. No rate was checked for a precursor of Mo, Ru or Hf, on a native oxide, or for any precursor on a layer.", "In r²SCAN+rVV10, 39 bound states moved by 0.02 eV on average (1% of the binding), and by 0.2 eV at most. The tops of 34 fastest reactions moved by 0.11 eV (11% of the barrier): four were lower by 0.1 to 0.5 eV, and three were higher, the worst by 0.8 and 1.2 eV. Once a slower reaction's top fell by 0.5 eV, which made it the fastest. Both searches share their potentials and their rules for sites, so they can miss the same path.", "Outside the rates, energies are electronic ones, extrapolated to no smearing, with no zero-point, thermal or entropy terms and no spin–orbit coupling. They hold for this slab and coverage, and the slab's size wasn't varied for this case.", "The face is one ideal slab, without steps, defects or impurities other than any that its description names, and it carries one such molecule in each cell.", "These are calculated steps on ideal slabs, and no forecast of whether or where a film grows, even where the methods agree. A rule that we built on such steps called 22 of 50 published cases of selective deposition rightly (44%), where always saying “no selectivity” gets 25.", "The SiOCH slab may not be in its lowest form. "], "doubts": ["This is one patch of 1.5 nm² of one glass, whose sites differ from each other and from other patches'. It has strained small rings, and hollows about 5 Å deep. Its methyls are all on top, where a real low-k film also has them inside, and often pores."], "binding": {"value": {"quantity": "adsorption energy, which is negative where it binds. With its sign turned it's the barrier to desorption, if none lies in the way of adsorption", "eV": {"r²SCAN+rVV10": -0.6, "HSE06-D3(BJ)": -0.92, "optB88-vdW": -0.79, "rev-vdW-DF2": -0.54, "ωB97M-V": -0.69}, "agreement": "The slab's 5 methods with dispersion agree on the sign, and span 0.38 eV, or 63% of r²SCAN+rVV10's value."}, "relaxed_poses_above_the_lowest_in_r²SCAN+rVV10_eV": "0.00, 0.00, 0.00, 0.01, 0.01, 0.02. These are the relaxations' own energies, before any search for a lower magnetic state.", "held_by": "no bond or hydrogen bond, going by distances", "shortest_distances_Å": {"its I to the face's H": 2.91}, "states": {"the surface alone": {"bonded_neighbours_Å": {"O73": "Si75 1.61, Si67 1.63", "H107": "O106 0.96"}, "bader_charges_e": {"O73": -1.67, "H107": 0.61}, "gap_eV": {"r²SCAN+rVV10": 6.29, "HSE06-D3(BJ)": 7.33}, "band_edges_from_the_vacuum_eV": {"r²SCAN+rVV10": {"highest_filled": -7.73, "lowest_empty": -1.43}, "HSE06-D3(BJ)": {"highest_filled": -8.57, "lowest_empty": -1.24}}, "dipole_e_Å": -0.13}, "the free molecule": {"bonded_neighbours_Å": {"I111": "Ti110 2.54", "I112": "Ti110 2.54"}, "bader_charges_e": {"I111": -0.42, "I112": -0.42}, "homo_lumo_gap_eV": {"r²SCAN+rVV10": 2.63, "HSE06-D3(BJ)": 3.38}}, "the bound molecule": {"bonded_neighbours_Å": {"O73": "Si75 1.61, Si67 1.63", "H107": "O106 0.96", "I111": "Ti110 2.57", "I112": "Ti110 2.52"}, "bader_charges_e": {"O73": -1.68, "H107": 0.6, "I111": -0.45, "I112": -0.37, "sum over the atoms from the gas": 0.06}, "gap_eV": {"r²SCAN+rVV10": 2.56, "HSE06-D3(BJ)": 3.31}, "dipole_e_Å": -0.14}}, "vibrations": {"method": "r²SCAN+rVV10, harmonic, with imaginary wavenumbers written as negative", "moving_atoms": "I4Ti", "zero_point_energy_less_the_reactants_eV": 0.01, "wavenumbers_per_cm": [336, 330, 318, 162, 69, 65, 64, 54, 52, 27, 24, 21, 16, 14, 6]}, "positions_Å": "Si67 15.59 -1.76 13.96; O73 14.50 -2.54 14.88; Si75 13.37 -3.55 14.34; O106 11.28 0.72 15.80; H107 11.21 1.45 16.42; Ti110 14.58 1.67 17.98; I111 12.34 2.54 18.87; I112 14.55 -0.85 17.98; I113 16.45 2.50 19.51; I114 14.99 2.53 15.63"}, "reactions": [{"sort": "exchange of its I with the face's O–H", "equation": "O–H* + TiI₄ → O–TiI₃* + HI", "reacting_bonds": {"where_the_path's_search_began": "at an OH bonded to one Si, with that group's own hydrogen", "bonds_to_form": ["H107–I112", "Ti110–O106"], "bonds_to_break": ["O106–H107"], "bonds_free_to_break_or_stay": ["Ti110–I112"]}, "outcome": "One saddle was found on the path.", "clusters": "A value “on a cluster” is the slab's in ωB97M-V, plus the named method's less ωB97M-V's on H4I4OSiTi, which is cut from each structure around the reacting atoms, with H on its 3 cut bonds. A gas is its own cluster. Those runs are the DFT code's, all-electron and scalar-relativistic, with the functionals in x2c-TZVPPall with added diffuse functions, and with no counterpoise correction. CCSD(T) is on restricted Hartree–Fock orbitals, with a frozen core and frozen natural orbitals, in x2c-TZVPPall, and MP2 adds the step to x2c-QZVPPall with diffuse functions, without extrapolating. Whatever the cluster leaves out, such as most of a molecule's binding by dispersion, stays the hybrid's. As a test of the cut, the change from r²SCAN+rVV10 to ωB97M-V in the barrier differs by 0.02 eV between cluster and slab, or 5% of that value.", "values": [{"quantity": "barrier, from the bound molecule to the highest saddle", "eV": {"r²SCAN+rVV10": 0.5, "HSE06-D3(BJ)": 0.54, "optB88-vdW": 0.52, "rev-vdW-DF2": 0.51, "ωB97M-V": 0.6}, "agreement": "The slab's 5 methods with dispersion span 0.10 eV, or 20% of r²SCAN+rVV10's value."}, {"quantity": "energy of the highest saddle, from the reactants apart", "eV": {"r²SCAN+rVV10": -0.1, "CCSD(T) on a cluster": -0.06, "HSE06-D3(BJ)": -0.38, "optB88-vdW": -0.27, "rev-vdW-DF2": -0.04, "ωB97M-V": -0.08}, "agreement": "The slab's 5 methods with dispersion agree on the sign, and span 0.34 eV, about a value near zero."}, {"quantity": "reaction energy with all the products on the surface, from the reactants apart", "eV": {"r²SCAN+rVV10": -0.67, "CCSD(T) on a cluster": -0.82, "HSE06-D3(BJ)": -1.03, "optB88-vdW": -0.91, "rev-vdW-DF2": -0.62, "ωB97M-V": -0.93}, "agreement": "The slab's 5 methods with dispersion agree on the sign, and span 0.41 eV, or 61% of r²SCAN+rVV10's value."}, {"quantity": "reaction energy with the by-product in the gas, from the reactants apart", "eV": {"r²SCAN+rVV10": -0.45, "CCSD(T) on a cluster": -0.58, "HSE06-D3(BJ)": -0.72, "optB88-vdW": -0.62, "rev-vdW-DF2": -0.43, "ωB97M-V": -0.68}, "agreement": "The slab's 5 methods with dispersion agree on the sign, and span 0.29 eV, or 64% of r²SCAN+rVV10's value."}, {"quantity": "desorption energy of the by-product, which includes the surface's relaxation afterwards, with no barrier searched for", "eV": {"r²SCAN+rVV10": 0.22, "CCSD(T) on a cluster": 0.24, "HSE06-D3(BJ)": 0.31, "optB88-vdW": 0.28, "rev-vdW-DF2": 0.19, "ωB97M-V": 0.26}, "agreement": "The slab's 5 methods with dispersion agree on the sign, and span 0.12 eV, or 55% of r²SCAN+rVV10's value."}], "states": [{"state": "the path's start", "is": "a minimum", "energy_eV": -0.59, "lengths_Å": {"H107–I112": 2.55, "Ti110–O106": 2.24, "O106–H107": 0.97, "Ti110–I112": 2.67}, "bonded_neighbours_Å": {"O106": "H107 0.97, Si71 1.67, Ti110 2.24", "H107": "O106 0.97", "Ti110": "O106 2.24, I111 2.57, I114 2.58, I113 2.59, I112 2.67", "I112": "Ti110 2.67"}, "bader_charges_e": {"O106": -1.47, "H107": 0.62, "Ti110": 1.76, "I112": -0.48, "sum over the atoms from the gas": 0.04}, "gap_eV": {"r²SCAN+rVV10": 2.05, "HSE06-D3(BJ)": 2.83}, "dipole_e_Å": -0.57}, {"state": "the saddle", "is": "a saddle", "energy_eV": -0.1, "lengths_Å": {"H107–I112": 1.84, "Ti110–O106": 1.9, "O106–H107": 1.27, "Ti110–I112": 3.34}, "angles_deg": {"O106–H107–I112": 158, "Ti110–I112–H107": 43, "H107–O106–Ti110": 94, "I112–Ti110–O106": 65}, "imaginary_wavenumber_per_cm": 737, "bonded_neighbours_Å": {"O106": "Si71 1.66, Ti110 1.90", "H107": "I112 1.84", "Ti110": "O106 1.90, I114 2.54, I111 2.55, I113 2.56, I112 3.34", "I112": "H107 1.84, Ti110 3.34"}, "bader_charges_e": {"O106": -1.41, "H107": 0.36, "Ti110": 1.82, "I112": -0.39}, "gap_eV": {"r²SCAN+rVV10": 1.76, "HSE06-D3(BJ)": 2.55}, "dipole_e_Å": -0.28}, {"state": "the path's end", "is": "a minimum", "energy_eV": -0.67, "lengths_Å": {"H107–I112": 1.62, "Ti110–O106": 1.77, "O106–H107": 3.61, "Ti110–I112": 4.67}, "bonded_neighbours_Å": {"O106": "Si71 1.63, Ti110 1.77", "H107": "I112 1.62", "Ti110": "O106 1.77, I114 2.54, I113 2.56, I111 2.56", "I112": "H107 1.62"}, "bader_charges_e": {"O106": -1.38, "H107": -0.07, "Ti110": 1.86, "I112": 0.08}, "gap_eV": {"r²SCAN+rVV10": 2.6, "HSE06-D3(BJ)": 3.36}, "dipole_e_Å": -0.32}, {"state": "the surface after the step", "is": "a minimum", "lengths_Å": {"Ti110–O106": 1.76}, "bonded_neighbours_Å": {"O106": "Si71 1.63, Ti110 1.76", "Ti110": "O106 1.76, I113 2.55, I114 2.56, I111 2.56"}, "bader_charges_e": {"O106": -1.38, "Ti110": 1.86}, "gap_eV": {"r²SCAN+rVV10": 2.73, "HSE06-D3(BJ)": 3.46}, "band_edges_from_the_vacuum_eV": {"r²SCAN+rVV10": {"highest_filled": -6.86, "lowest_empty": -4.13}, "HSE06-D3(BJ)": {"highest_filled": -7.23, "lowest_empty": -3.77}}, "dipole_e_Å": -0.31}, {"state": "the leaving gas", "is": "a molecule of HI", "lengths_Å": {"H107–I112": 1.61}, "bonded_neighbours_Å": {"H107": "I112 1.61", "I112": "H107 1.61"}, "bader_charges_e": {"H107": -0.06, "I112": 0.06}, "homo_lumo_gap_eV": {"r²SCAN+rVV10": 5.62, "HSE06-D3(BJ)": 6.2}}], "vibrations_at_its_top": {"method": "r²SCAN+rVV10, harmonic, with imaginary wavenumbers written as negative", "moving_atoms": "HI4OTi", "zero_point_energy_less_the_reactants_eV": -0.16, "wavenumbers_per_cm": [1104, 822, 702, 559, 340, 323, 260, 242, 131, 105, 73, 71, 58, 50, 45, 40, 31, 18, 17, 13, -710]}, "positions_Å": {"the saddle": "Si71 10.31 0.70 14.45; O106 11.28 0.90 15.78; H107 12.44 1.40 15.58; Ti110 11.63 0.50 17.61; I111 11.78 2.45 19.25; I112 14.17 1.91 15.96; I113 9.35 -0.53 18.18; I114 13.23 -1.40 18.13", "the surface after the step": "Si71 10.29 0.69 14.47; O106 11.20 0.86 15.81; Ti110 12.37 0.90 17.12; I111 11.46 2.37 19.01; I113 12.68 -1.49 17.96; I114 14.58 1.80 16.20"}}], "rates": {"about": "Rates are by transition-state theory, from each named method's energies on r²SCAN+rVV10's structures, with a value for each temperature. The spread is the range of the methods' logarithms. rev-vdW-DF2 and optB88-vdW are close kin, so their agreement shows little. Gases are ideal, with their translation, rigid rotation, symmetry number and spin. Calculated vibrations are r²SCAN+rVV10's harmonic ones, of the whole molecule and of the surface's light atoms that it engages. A small imaginary one counts as real, and any under 50 cm⁻¹ is raised to that. Every site is taken to cover 0.2 nm², to match the calculated one, to ignore its neighbours and to trap each molecule that strikes it while it's empty. Desorption follows from that by detailed balance. “At once” marks a constant over kT/h, about 10¹³ s⁻¹, where this theory fails and no spread is given. A reaction's rate is how fast an unreacted site is converted for good, if that were its only reaction. A product can fall back until its by-product leaves, or until a further step uses it up, which is assumed to take a second. Only the time that a site spends unreacted is counted, so a rate can exceed that step's. The rate includes the wait for a molecule, so it can't exceed the collisions, and methods that all reach that limit may still differ on the barrier. Tunnelling, other conformers and a weakly bound molecule's free gliding are left out, so the spread isn't the whole error. These are single steps on an ideal face, and not rates of growth.", "celsius": [150, 250, 350, 450], "gas_pressure_Pa": 10, "log10_collisions_with_a_site_per_second": [4.0, 4.0, 4.0, 3.9], "the_whole_molecule": {"vibrations": "calculated", "entropy_of_adsorption_J_per_mol_K_at_250_C_and_1_bar": -182, "desorption": {"log10_prefactor_per_second_at_250_C": 17.3, "arrhenius_activation_energy_eV_at_250_C": {"r²SCAN+rVV10": 0.48, "optB88-vdW": 0.68, "HSE06-D3(BJ)": 0.8, "ωB97M-V": 0.57}, "log10_rate_constant_per_second": {"r²SCAN+rVV10": [11.5, 12.6, "at once", "at once"], "rev-vdW-DF2": [12.1, "at once", "at once", "at once"], "optB88-vdW": [9.2, 10.8, 11.8, 12.5], "HSE06-D3(BJ)": [7.7, 9.6, 10.8, 11.7], "ωB97M-V": [10.4, 11.8, 12.6, "at once"], "spread": [4.4, null, null, null]}}, "log10_share_of_sites_taken_if_it_did_not_react": {"r²SCAN+rVV10": [-7.5, -8.6, -9.4, -10.0], "rev-vdW-DF2": [-8.1, -9.2, -9.8, -10.3], "optB88-vdW": [-5.2, -6.8, -7.9, -8.6], "HSE06-D3(BJ)": [-3.7, -5.6, -6.8, -7.7], "ωB97M-V": [-6.4, -7.8, -8.7, -9.3], "spread": [4.4, 3.6, 3.0, 2.6]}}, "reactions": [{"equation": "O–H* + TiI₄ → O–TiI₃* + HI", "vibrations": "calculated", "over_its_transition_state_from_the_bound_molecule": {"log10_prefactor_per_second_at_250_C": 12.3, "arrhenius_activation_energy_eV_at_250_C": {"r²SCAN+rVV10": 0.34, "rev-vdW-DF2": 0.35, "optB88-vdW": 0.36, "HSE06-D3(BJ)": 0.37, "ωB97M-V": 0.44}, "log10_rate_constant_per_second": {"r²SCAN+rVV10": [8.3, 9.1, 9.6, 10.0], "rev-vdW-DF2": [8.2, 9.0, 9.5, 9.9], "optB88-vdW": [8.1, 8.9, 9.4, 9.8], "HSE06-D3(BJ)": [7.8, 8.7, 9.3, 9.7], "ωB97M-V": [7.0, 8.0, 8.7, 9.2], "spread": [1.3, 1.1, 0.9, 0.8]}}, "log10_reverse_rate_constant_per_second": {"r²SCAN+rVV10": [5.5, 6.7, 7.5, 8.1], "rev-vdW-DF2": [5.4, 6.6, 7.4, 8.0], "optB88-vdW": [4.9, 6.2, 7.1, 7.7], "HSE06-D3(BJ)": [4.6, 6.0, 6.9, 7.6], "ωB97M-V": [2.3, 4.1, 5.3, 6.2], "spread": [3.2, 2.6, 2.2, 1.9]}, "desorption_of_its_by_product": {"log10_rate_constant_per_second": {"r²SCAN+rVV10": [12.7, "at once", "at once", "at once"], "rev-vdW-DF2": ["at once", "at once", "at once", "at once"], "optB88-vdW": [12.0, 12.5, 12.7, 12.9], "HSE06-D3(BJ)": [11.7, 12.2, 12.5, 12.7], "ωB97M-V": [12.3, 12.7, 13.0, 13.1]}}, "log10_chance_that_a_colliding_molecule_reacts_before_it_leaves": {"r²SCAN+rVV10": [-3.2, -3.6, -3.8, -3.9], "rev-vdW-DF2": [-4.0, -4.2, -4.3, -4.4], "optB88-vdW": [-1.2, -1.9, -2.4, -2.7], "HSE06-D3(BJ)": [-0.2, -0.9, -1.5, -2.0], "ωB97M-V": [-3.4, -3.7, -3.9, -4.0], "spread": [3.8, 3.3, 2.8, 2.4]}, "log10_rate_per_site_per_second": {"r²SCAN+rVV10": [0.8, 0.4, 0.2, 0.0], "rev-vdW-DF2": [0.1, -0.2, -0.4, -0.4], "optB88-vdW": [2.9, 2.1, 1.6, 1.2], "HSE06-D3(BJ)": [3.8, 3.1, 2.4, 2.0], "ωB97M-V": [0.6, 0.3, 0.0, -0.1], "spread": [3.7, 3.3, 2.8, 2.4]}}]}, "run_times": ["placing of the adsorbate's starts, by geometry alone: 3 s on 4 vCPUs (AMD EPYC).", "relaxations with a learned potential, and not DFT, 2 runs (114 atoms): 1 to 35 s each on one shared H100.", "anneals by molecular dynamics, and relaxations with a learned potential, and not DFT, 2 runs (112 to 114 atoms): 31 to 54 s each on one shared H100.", "search for poses with the learned potential PET-MAD-S 1.6.0 and D3 (114 atoms): 1,691 s on 16 vCPUs (AMD EPYC).", "r²SCAN+rVV10 relaxation, with the learned potential PET-MAD choosing the steps, 10 runs (109 to 114 atoms): 37 to 149 s each on 16 vCPUs (AMD EPYC, Intel Xeon).", "r²SCAN+rVV10 single point, with a search for lower electronic states, 8 runs (109 to 114 atoms): 43 to 282 s each on 16 vCPUs (AMD EPYC, Intel Xeon).", "r²SCAN+rVV10 relaxation of a molecule in the DFT code, with the learned potential PET-MAD choosing the steps, 2 runs (2 to 5 atoms): 10 to 21 s each on 8 vCPUs (AMD EPYC).", "r²SCAN+rVV10 single point of a molecule in the DFT code, with a search for lower electronic states, 2 runs (2 to 5 atoms): 16 to 35 s each on 8 vCPUs (AMD EPYC).", "search for the step's paths with the learned potential PET-MAD and D3(BJ) (114 atoms): 3,001 s on 16 vCPUs (AMD EPYC).", "first guesses at the step's saddles with the learned potential PET-MAD and D3(BJ) (114 atoms): 385 s on 16 vCPUs (Intel Xeon).", "searches for saddles and their ends with a learned potential, and not DFT, 3 runs (114 atoms): 16 to 224 s each on one shared H100.", "turning groups about their bonds, with no energies: 2 s on 4 vCPUs (AMD EPYC).", "checks of the proposed structures with the learned potential PET-MAD and D3(BJ) (114 atoms): 326 s on 8 vCPUs (AMD EPYC).", "r²SCAN+rVV10 search for saddles and their ends in the DFT code, with the learned potential PET-MAD choosing the steps (114 atoms): 434 s on 32 vCPUs (AMD EPYC).", "rev-vdW-DF2 single point of a molecule in the DFT code, with a search for lower electronic states, 2 runs (2 to 5 atoms): 15 to 24 s each on 8 vCPUs (AMD EPYC).", "optB88-vdW single point of a molecule in the DFT code, with a search for lower electronic states, 2 runs (2 to 5 atoms): 15 to 24 s each on 8 vCPUs (AMD EPYC).", "HSE06-D3(BJ) single point of a molecule in the DFT code, with a search for lower electronic states (5 atoms): 34 s on 16 vCPUs (AMD EPYC).", "ωB97M-V single point of a molecule in the DFT code, with a search for lower electronic states (5 atoms): 47 s on 16 vCPUs (AMD EPYC).", "HSE06-D3(BJ) single point of a molecule in the DFT code, with a search for lower electronic states (2 atoms): 17 s on 8 vCPUs (AMD EPYC).", "ωB97M-V single point of a molecule in the DFT code, with a search for lower electronic states (2 atoms): 50 s on 8 vCPUs (AMD EPYC).", "rev-vdW-DF2 single point, with a search for lower electronic states, 2 runs (109 to 114 atoms): 36 to 54 s each on 16 vCPUs (AMD EPYC).", "optB88-vdW single point, with a search for lower electronic states, 2 runs (109 to 114 atoms): 33 to 66 s each on 16 vCPUs (AMD EPYC).", "HSE06-D3(BJ) single point, with a search for lower electronic states (109 atoms): 15 s on one H200.", "ωB97M-V single point, with a search for lower electronic states (109 atoms): 31 s on one H200.", "rev-vdW-DF2 single points on 4 structures in the DFT code, with a search for lower electronic states (114 atoms): 678 s on 16 vCPUs (Intel Xeon).", "optB88-vdW single points on 4 structures in the DFT code, with a search for lower electronic states (114 atoms): 370 s on 16 vCPUs (AMD EPYC).", "HSE06-D3(BJ) single points on 4 structures in the DFT code, with a search for lower electronic states (114 atoms): 1,008 s on 16 vCPUs (AMD EPYC).", "ωB97M-V single points on 4 structures in the DFT code, with a search for lower electronic states (114 atoms): 4,945 s on 16 vCPUs (Intel Xeon).", "r²SCAN+rVV10 force constants by finite differences in the DFT code, 5 runs (109 to 114 atoms): 136 to 1,133 s each on 16 vCPUs (AMD EPYC, Intel Xeon).", "r²SCAN+rVV10 force constants by finite differences in the DFT code, 2 runs (2 to 5 atoms): 41 to 92 s each on 8 vCPUs (AMD EPYC).", "HSE06-D3(BJ) single point, with a search for lower electronic states (114 atoms): 248 s on 16 vCPUs (AMD EPYC).", "ωB97M-V single point, with a search for lower electronic states (114 atoms): 624 s on 16 vCPUs (AMD EPYC).", "single points of a molecule or a capped cluster in HSE06-D3(BJ), ωB97M-V, r²SCAN+rVV10, in a triple-zeta basis, in the DFT code, 7 runs (2 to 11 atoms): 3 to 48 s each on 8 vCPUs (AMD EPYC).", "CCSD(T) of a molecule or a capped cluster in a triple-zeta basis, with MP2 in a quadruple-zeta one, in the DFT code, 2 runs (2 to 6 atoms): 5 to 6 s each on 8 vCPUs (AMD EPYC).", "CCSD(T) of a molecule or a capped cluster in a triple-zeta basis, with MP2 in a quadruple-zeta one, in the DFT code, 2 runs (5 to 9 atoms): 44 to 47 s each on 16 vCPUs (AMD EPYC).", "CCSD(T) of a molecule or a capped cluster in a triple-zeta basis, with MP2 in a quadruple-zeta one, in the DFT code, 3 runs (11 atoms): 66 to 147 s each on 32 vCPUs (AMD EPYC, Intel Xeon)."]}